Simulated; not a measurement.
{"formula": "Nd5As2O10Cl", "space_group": "C2/m", "property": "elastic stiffness", "method": {"name": "r²SCAN, from the stresses under strains of about 1% with the atoms relaxed, at 0 K", "program": "our DFT code", "known_error": "In our tests of r²SCAN on semiconductors and insulators without moments, the bulk modulus was typically 6% from the measured one (167 crystals), and the shear modulus 4%, mostly too high (57)."}, "notes": ["The constants are the independent ones, in Voigt's notation, with x along a and y in the plane of a and b.", "The first three moduli are a polycrystal's, as Hill's means of Reuss's and Voigt's bounds, and they give the sound speeds and the Debye temperature. The hydrostatic bulk modulus is a single crystal's, in the limit of zero pressure. The minimum conductivity is Cahill's estimate of what vibrations alone would carry in the same solid fully disordered, at high temperature, and isn't the crystal's.", "An elastically stable crystal can still have unstable vibrations.", "With 4f held in the core, any softening from those electrons' order or their response to a strain is left out. In our tests on 19 such crystals of trivalent lanthanides, eight of them elements, the bulk modulus was typically 4% from the measured one.", "The remaining notes are on the crystal's structure and ground state.", "Nd is calculated as trivalent, with its 4f electrons held in the core, so their moment and levels are left out. Its PAW file is pslibrary's, regenerated with an added f projector that was set by agreement with VASP.", "The gap in r²SCAN is usually too narrow, but the 4f levels that are left out, above all Pr's and Tb's, can really lie inside a wide gap, and make the real one narrower still."], "values": {"bulk_modulus_GPa": 100, "shear_modulus_GPa": 40.7, "young_modulus_GPa": 108, "poisson_ratio": 0.32, "elastically_stable": true, "elastic_constants_GPa": {"C11": 225, "C12": 85.6, "C13": 72.2, "C22": 189, "C23": 43.0, "C33": 137, "C44": 17.9, "C55": 44.3, "C66": 51.2, "C15": 12.1, "C25": 2.0, "C35": 13.2, "C46": 8.2}, "density_g_per_cm3": 6.15, "hydrostatic_bulk_modulus_GPa": 95.0, "bulk_modulus_bounds_GPa": [95.0, 106], "shear_modulus_bounds_GPa": [35.4, 46.0], "universal_anisotropy_index": 1.6, "bulk_over_shear_modulus": 2.47, "young_moduli_along_x_y_z_GPa": [163, 154, 110], "linear_compressibilities_along_x_y_z_per_TPa": [1.46, 3.36, 5.71], "longitudinal_sound_speed_km_per_s": 5.02, "transverse_sound_speed_km_per_s": 2.57, "mean_sound_speed_km_per_s": 2.88, "debye_temperature_K": 341, "minimum_lattice_thermal_conductivity_W_per_m_K": 0.89}, "structure": {"cell": {"a": 12.483, "b": 5.695, "c": 9.069, "beta": 116.65}, "sites": [["Nd", "2a", 0, 0, 0], ["Nd", "4i", 0.2525, 0, 0.8703], ["Nd", "4i", 0.5015, 0, 0.2936], ["As", "4i", 0.2159, 0, 0.3911], ["O", "4i", 0.3587, 0, 0.3962], ["O", "8j", 0.1199, 0.2536, 0.9153], ["O", "8j", 0.1424, 0.2333, 0.2474], ["Cl", "2c", 0, 0, 0.5]], "relaxed_in": "r²SCAN", "starting_structure": "a calculated one from the Materials Project"}, "ground_state": {"method": "r²SCAN", "program": "our DFT code", "energy_above_hull_meV_per_atom": 0, "magnetic_order_without_4f_moments": "none"}, "run_times": {"this_property": ["Our DFT code, r²SCAN relaxation in a fixed cell for the elastic constants, 9 runs (18 atoms, 60 k-points): from 13 s (1 step) to 28 s (5 steps) on 16 vCPUs (AMD EPYC), summing to 3.2 min."]}}